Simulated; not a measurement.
{"what": "Modifying a surface, as before an etch: O replaced by S, on bare bixbyite In₂O₃(111)", "coverage": "6 exchanges in the cell, which is 3.4 per nm², or 6 for each (1×1) cell of the unreconstructed face", "series": "The coverage changes, through 1, 3, 6, 9, 12 and 18 in the cell.", "method": "Plane-wave PAW DFT in our DFT code, with a smooth cutoff centred on 570 eV, a Γ-centred 2×2 mesh, a dipole correction, and Gaussian smearing of 0.02 eV, extrapolated to zero. Slabs and gases were relaxed in r²SCAN+rVV10. RPBE, rev-vdW-DF2 and HSE06 are single points on the r²SCAN+rVV10 structures and lattice, and of those only rev-vdW-DF2 has dispersion. The cell keeps the untreated lattice, so a modified layer can be strained. Energies have no zero-point, thermal or spin–orbit terms, and none is a barrier. Each slab's energy had a search for lower electronic states, spin-polarised ones included (a lighter one in HSE06). Each gas is the lowest of a few shapes, in each functional's own lowest spin, which needn't be the measured ground state.", "starting_surface": "In₄₈O₇₂, over 177.7 Å². The slab was cut from the bulk crystal, with 3 trilayers, of which the lowest is held. Its back is bare and relaxed.", "search": "Basin hopping with short anneals, on the learned potentials PET-MAD-XS and PET-MAD-S (1.6), which have no spin, tried 7,559 structures, with the added atoms on the surface, in its bonds and beneath it. The surface's own atoms could move, but none was added or lost beyond the exchange, which fixes only the net composition. A structure didn't count if a molecule had come off, if two like added atoms had bonded, if one lay among the held atoms, or if it stood over 6 Å above the starting top. DFT calculated 16 of them and relaxed 12, with PET-MAD-S choosing the optimiser's steps. The lowest in this cell needn't be the real surface's form, nor one that it can reach.", "known_errors": "This surface's values haven't been checked against measurements. On elemental metals, r²SCAN+rVV10 overbound 14 measured adatoms by a mean 12% of their bonds (0.41 eV), and RPBE erred by 5%. Against nine measured enthalpies of reactions among main-group gases, the bare electronic energies were off by a mean 2% (0.16 eV) in r²SCAN+rVV10, 8% in RPBE, 5% in rev-vdW-DF2 and 2% in HSE06. Against four of tungsten's fluorides, which also lack spin–orbit coupling, r²SCAN+rVV10 overbound by a mean 7% (0.9 eV). Removal energies haven't been checked against measurements, and aren't etch rates. They can jump by several eV between coverages, with how well the hole heals. Of about 1,600 whose remaining atoms another calculation also reached, a fifth were over 10% lower with the rest in its lowest known form. RPBE's removal energies can be far below the others'. In one test each on Si, TiN and HfO₂, relaxing the slabs in RPBE at its own volume raised them by 1, 5 and 19% (up to 0.65 eV), which closed under a fifth of that difference. A second search, twice as hard and from another seed, ended over 0.05 eV a cell above or below the first in 3 of 78 plain overlayers, and in 33 of 76 rebuilt layers. Those 33 differed by a median 3% of the mean reaction energy (0.04 eV), and four by over 10%. On the same structures and one k-point, VASP differed from our DFT code by a mean 0.7% in both 173 reaction energies (0.01 eV) and 100 removal energies (0.03 eV).", "lowest_structure_in_r²SCAN+rVV10": "The added atoms lie on the surface, and break none of its back bonds.", "reaction_energies_eV (negative is downhill)": [{"reaction": "O(surface) + H₂S(g) → S(surface) + H₂O(g)", "mean_from_the_starting_surface": {"r²SCAN+rVV10": -1.19, "RPBE": -1.01, "rev-vdW-DF2": -1.13, "HSE06": -1.3}, "methods_on_its_sign": "they agree", "mean_from_3_to_6_in_the_cell": {"r²SCAN+rVV10": -1.08, "RPBE": -0.91, "rev-vdW-DF2": -1.03, "HSE06": -1.19}}, {"reaction": "O(surface) + 1/2 S₂(g) → S(surface) + 1/2 O₂(g)", "mean_from_the_starting_surface": {"r²SCAN+rVV10": 0.47, "RPBE": 0.59, "rev-vdW-DF2": 0.53, "HSE06": 0.38}, "methods_on_its_sign": "they agree"}], "the_modified_layer": {"about": "All in r²SCAN+rVV10, as means over each group. For the surface's own atoms, two numbers are the values before and after the modification. Bonds are judged by distance. A back bond joins two of the starting surface's atoms, other than H and terminal groups, and counts as broken once it's 25% longer or another atom has gone into it. ICOHP (more negative for a stronger covalent bond, and not a bond energy) and the bond order ICOBI come from our DFT code's own, still provisional projection, and compare only between bonds of the same elements. Bader's charges are left out where their basins are in doubt. Löwdin's depend on the projection, and show only trends.", "added_atoms": [{"atoms": "6 S, bonded to 3 In", "height_over_those_Å": 1.43, "Bader_charge_e": -0.9, "Löwdin_charge_e": -0.32, "S–In": {"length_Å": 2.519, "range_Å": [2.46, 2.6], "ICOHP_eV": -4.21, "ICOBI": 0.66}}], "lowest_and_highest_added_atom_over_the_starting_top_Å": [0.36, 0.68], "mean_distance_to_the_nearest_like_added_atom_Å": {"S": 3.8}, "the_surface's_atoms": [{"atoms": "9 In, bonded to 1 S of the added atoms", "rise_Å": 0.01, "Bader_charge_e": [1.91, 1.8], "change_of_Löwdin_charge_e": -0.15, "back_bonds_an_atom": {"before": 5.3, "kept": 4.3, "lost_in_the_exchange": 1.0}, "kept_back_bonds": {"to": "O", "length_Å": [2.186, 2.173], "ICOHP_eV": [-3.51, -3.52], "ICOBI": [0.432, 0.425]}}, {"atoms": "3 In, bonded to 2 S of the added atoms", "rise_Å": 0.05, "Bader_charge_e": [1.91, 1.68], "change_of_Löwdin_charge_e": -0.29, "back_bonds_an_atom": {"before": 5.0, "kept": 3.0, "lost_in_the_exchange": 2.0}, "kept_back_bonds": {"to": "O", "length_Å": [2.178, 2.158], "ICOHP_eV": [-3.56, -3.68], "ICOBI": [0.447, 0.458]}}, {"atoms": "1 In, bonded to 3 S of the added atoms", "rise_Å": 0.09, "Bader_charge_e": [1.94, 1.68], "change_of_Löwdin_charge_e": -0.35, "back_bonds_an_atom": {"before": 6.0, "kept": 3.0, "lost_in_the_exchange": 3.0}, "kept_back_bonds": {"to": "O", "length_Å": [2.265, 2.231], "ICOHP_eV": [-2.72, -2.97], "ICOBI": [0.313, 0.351]}}], "broken_back_bonds_in_the_cell": 0}, "levels_eV": {"about": "The edges are the highest filled and lowest empty levels on the mesh, from the vacuum over the top face. The whole slab's are often states of its untreated back, so the upper half's take only levels with a third or more of their weight above about the starting slab's middle, and can jump by 1 eV or more as a level crosses that share. They are a thin slab's, which may be surface states, and aren't the bulk's ionisation energy or electron affinity.", "edges": {"r²SCAN+rVV10": {"before": {"whole_slab": [-6.5, -5.09], "upper_half": [-6.5, -5.09]}, "after": {"whole_slab": [-6.79, -5.52], "upper_half": [-6.79, -5.52]}}, "HSE06": {"before": {"whole_slab": [-7.18, -4.8], "upper_half": [-7.18, -4.8]}, "after": {"whole_slab": [-7.2, -5.27], "upper_half": [-7.2, -5.27]}}}, "rise_of_the_vacuum_level_over_the_held_atoms'_potential": {"r²SCAN+rVV10": 0.63, "RPBE": 0.6, "rev-vdW-DF2": 0.48, "HSE06": 0.67}}, "other_structures": {"others_that_r²SCAN+rVV10_relaxed_to_within_0.01_to_0.2_eV_a_cell": 1, "some_with_other_sites_or_bonds (which needn't be the next lowest)": [{"r²SCAN+rVV10_energy_above_this_one_eV_a_cell": 1.19, "added_atoms": "5 S bonded to 3 In; 1 S bonded to 4 In, with at least one of those over 0.6 Å above it. Broken bonds of the surface's own: 0."}]}, "structure": {"about": "Relaxed in r²SCAN+rVV10, in Cartesian Å, and without its 58 deepest atoms.", "cell": [[14.324, 0.0, 0.0], [-7.162, 12.405, 0.0], [0.0, 0.0, 27.0]], "added": ["S 0.09 2.20 10.63", "S 5.21 11.38 10.63", "S -5.30 11.22 10.63", "S 7.01 1.95 10.30", "S 5.34 5.35 10.30", "S 9.12 5.10 10.30"], "others": ["O 10.94 2.28 9.52", "O 6.88 8.34 9.52", "O 3.66 1.79 9.52", "O -1.88 11.51 9.41", "O -1.88 5.02 9.41", "O 3.74 8.27 9.41", "In 7.16 12.40 9.25", "In 7.35 6.39 9.14", "In 9.02 2.84 9.14", "In 5.11 3.17 9.14", "In 11.01 0.22 9.00", "In 1.84 2.75 9.00", "In 8.62 9.43 9.00", "In 3.54 6.27 8.86", "In -0.04 12.34 8.86", "In -3.51 6.20 8.86", "In -1.54 3.01 8.85", "In -3.78 12.23 8.84", "In 5.32 9.56 8.84", "In -1.82 9.65 8.59", "In 2.10 9.15 8.59", "In -0.29 6.01 8.59", "O 1.52 6.98 8.54", "O 0.35 10.23 8.54", "O -1.88 7.60 8.54", "O 9.06 0.70 8.27", "O 3.23 4.21 8.27", "O 9.18 7.50 8.27", "O -3.90 10.10 8.03", "O 3.53 10.73 8.03", "O 0.36 3.98 8.03", "O 12.77 0.94 7.94", "O 1.58 0.87 7.94", "O 7.12 10.59 7.94", "O 7.06 6.04 7.06", "O 5.56 3.10 7.06", "O 8.86 3.26 7.06", "O 3.79 6.46 6.73", "O 10.86 5.88 6.73", "O 6.83 0.05 6.73", "O -1.94 3.38 6.58", "O -3.27 12.39 6.58", "O 5.20 9.04 6.58", "O -0.31 6.27 6.46", "O -1.58 9.53 6.46", "O 1.88 9.00 6.46", "In 3.80 4.28 6.18", "In 8.97 6.97 6.18", "In 8.71 1.15 6.18", "In -2.05 7.44 6.10", "In 0.30 10.45 6.10", "In 1.74 6.91 6.10", "In 7.16 4.13 6.01", "In -3.60 10.33 5.95", "In 0.01 4.13 5.95", "In 3.58 10.35 5.95"]}, "beyond_DFT": {"method": "The RPA is exact exchange and the random-phase approximation's correlation on PBEsol's orbitals, in our DFT code, as single points without spin on the r²SCAN+rVV10 structures, and rSE adds renormalised single excitations. The slabs have one shifted k-point, or 2×2 where that needed a large correction, and 10 Å or more of vacuum, and the response a cutoff of 200 eV, with our DFT code's own corrections for the mesh and that cutoff. A 2×2 mesh moved three such energies by at most 2%, and six with large corrections by 1 to 22% (about 0.02 eV at most). 400 eV moved three on Si(100) by about 1%. These values haven't been checked against measurements.", "k_mesh": "1×1", "reaction": "O(surface) + H₂S(g) → S(surface) + H₂O(g)", "mean_from_the_starting_surface_eV": {"RPA": -1.17, "RPA+rSE": -0.89}}, "run_times": ["r²SCAN+rVV10 relaxation of the starting surface in our DFT code, with other functionals' single points (120 atoms): 1,735 s on 16 vCPUs (Intel Xeon).", "r²SCAN+rVV10 relaxations of a gas in our DFT code, with other functionals' single points, 4 runs (2 to 3 atoms): 143 to 800 s each on 8 vCPUs (AMD EPYC).", "relaxations with the treatment undone, on the learned potential PET-MAD-S (1.6): 187 s on 16 vCPUs (Intel Xeon).", "HSE06 single points in our DFT code, from r²SCAN+rVV10's states (120 atoms): 53 s on one H200.", "basin hopping on the learned potentials PET-MAD-XS and PET-MAD-S (1.6), 2 runs (120 atoms): 1,813 to 2,111 s each on 16 vCPUs (AMD EPYC).", "r²SCAN+rVV10 relaxations of a coverage's candidates in our DFT code, with other functionals' single points (120 atoms): 4,430 s on 16 vCPUs (Intel Xeon 6975P-C).", "HSE06 single points in our DFT code, from r²SCAN+rVV10's states (120 atoms): 2,765 s on 32 vCPUs (AMD EPYC 9755).", "the RPA on PBEsol's orbitals, in our DFT code, 3 runs (3 to 120 atoms): 13 to 90 s each on one H100.", "the RPA on PBEsol's orbitals, in our DFT code (120 atoms): 87 s on one H200."]}